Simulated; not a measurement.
{"formula": "CaMgSe2", "space_group": "R-3m", "property": "orbital make-up of the electronic states", "method": {"name": "r²SCAN, with Löwdin's projections of the states", "program": "our DFT code", "known_error": "In our tests on 61 crystals, our DFT code and VASP agreed within 0.05 eV on a centre and 1 point on a share nine times in ten, but another choice of orbitals often changes a share by 10 to 60% of itself, and typically moves a centre by 0.1 eV, or by 0.3 for an early metal's d and 0.7 for a metal's p."}, "notes": ["Our DFT code projects the states on free atoms' orbitals, made orthogonal by Löwdin's method, and our own script averages over energy, so counts and shares are approximate.", "A shell's centre is the mean energy of the middle 80% of its filled states, over all its element's atoms, and its marks are the means around their 10% and 90% points. Its count includes its share of the bonds, so a formally empty shell has one too.", "Energies are from the valence-band top, and states are counted down to −17 eV. A shell may have gaps between its marks, so its centre is a mean and needn't be a level. Weight in a distant band can pull a mark far out, and the centre too.", "The shares of the highest filled and the lowest empty state are means over any states that are degenerate with them. Those within 0.3 eV can differ, since a flatter band nearby can outweigh that state.", "The rest of the states lies in shells that aren't named, such as most elements' outer s, or in no orbital, as between the atoms. Most metals' empty p shells aren't projected on, so their neighbours' counts and shares take in part of that weight.", "The empty d shell of Ca is projected on for the shares, and not for the counts.", "The d shell of Ca is wide enough to take in part of the neighbours' states, so its weight in the filled states can be too high.", "These states are calculated without spin–orbit coupling, which would split Se 4p.", "The remaining notes are on the crystal's structure and ground state.", "The gap in r²SCAN is typically 20 to 30% too narrow, by our tests."], "values": {"filled_shells": {"Se 4p": {"electrons_per_atom": 5.4, "centre_eV": -1.84, "lower_mark_eV": -3.5, "upper_mark_eV": -0.7}}, "shares_within_0.3_eV_of_the_valence_band_top_percent": {"Se 4p": 96, "Ca 3d": 2, "the rest": 2}, "shares_within_0.3_eV_of_the_conduction_band_bottom_percent": {"Ca 3d": 80, "Se 4p": 3, "the rest": 17}, "shares_of_the_highest_filled_state_percent": {"Se 4p": 98, "the rest": 2}, "shares_of_the_lowest_empty_state_percent": {"Ca 3d": 81, "Se 4p": 2, "the rest": 17}}, "structure": {"cell": {"a": 4.034, "c": 19.771}, "sites": [["Ca", "3a", 0, 0, 0], ["Mg", "3b", 0, 0, 0.5], ["Se", "6c", 0, 0, 0.2433]], "relaxed_in": "r²SCAN", "starting_structure": "a calculated one from the Alexandria database"}, "ground_state": {"method": "r²SCAN", "program": "our DFT code", "energy_above_hull_meV_per_atom": 27, "magnetic_order": "none"}, "run_times": {"this_property": ["Our DFT code, r²SCAN single point with density of states, 2 runs (4 atoms, 7×7×7 k-mesh, 16×16×16 k-mesh for the density of states): 20 to 26 s each on 4 vCPUs (AMD EPYC).", "Of these, the runs added for the analysis of the shells (methods run: r²SCAN) used 80 vCPU-seconds.", "Of these, the runs added for the analysis of the band edges (methods run: r²SCAN) used 1.7 vCPU-minutes.", "A calculation may also rest on runs that weren't added for it."]}}